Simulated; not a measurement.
{"formula": "Nd4Ga2O9", "space_group": "P2_1/c", "property": "effective masses", "method": {"name": "r²SCAN without spin–orbit coupling or phonons, as the bare bands' conductivity masses, averaged over each edge's carriers at 300 K", "program": "Our DFT code and BoltzTraP2 26.3.1"}, "notes": ["A carrier's mass is the harmonic mean over directions.", "The distance to the next band is the least at one k-point, among the states within 0.1 eV of the edge.", "Real 4f levels, which are left out, can lie within the gap, and then take the place of a band edge.", "The remaining notes are on the crystal's structure and ground state.", "Nd is calculated as trivalent, with its 4f electrons held in the core, so their moment and levels are left out. Its PAW file is pslibrary's, regenerated with an added f projector that was set by agreement with VASP.", "The gap in r²SCAN is usually too narrow, but the 4f levels that are left out, above all Pr's and Tb's, can really lie inside a wide gap, and make the real one narrower still."], "caution": "Some of these results are doubtful; see the notes after them.", "values": {"electron_mass_mₑ": 0.5, "electron_masses_by_direction_mₑ": {"at 9° from a": 0.49, "along b": 0.5, "at 9° from the normal to the ab plane": 0.51}, "electron_density_of_states_mass_mₑ": 0.49, "effective_density_of_conduction_states_at_300_K_per_cm3": 8.5e+18, "conduction_bottom_at": "Γ", "distance_to_the_next_conduction_band_eV": 0.86, "hole_mass_mₑ": 6.6, "hole_masses_by_direction_mₑ": {"at 5° from a": 3.9, "at 5° from the normal to the ab plane": 8.7, "along b": 12}, "hole_density_of_states_mass_mₑ": 6.0, "effective_density_of_valence_states_at_300_K_per_cm3": 3.7e+20, "valence_top_at": "Γ", "distance_to_the_next_valence_band_eV": 0.0}, "structure": {"cell": {"a": 7.789, "b": 11.02, "c": 11.543, "beta": 109.09}, "sites": [["Nd", "4e", 0.0222, 0.1047, 0.2836], ["Nd", "4e", 0.1653, 0.6232, 0.5699], ["Nd", "4e", 0.3342, 0.1205, 0.9107], ["Nd", "4e", 0.4758, 0.5889, 0.1924], ["Ga", "4e", 0.1552, 0.185, 0.6151], ["Ga", "4e", 0.2833, 0.6879, 0.8728], ["O", "4e", 0.0672, 0.0097, 0.8969], ["O", "4e", 0.0677, 0.7486, 0.8865], ["O", "4e", 0.1385, 0.2294, 0.4605], ["O", "4e", 0.2036, 0.0309, 0.6773], ["O", "4e", 0.2659, 0.7261, 0.2319], ["O", "4e", 0.2812, 0.5282, 0.8333], ["O", "4e", 0.2847, 0.2241, 0.2487], ["O", "4e", 0.4227, 0.0055, 0.1053], ["O", "4e", 0.4266, 0.7346, 0.0242]], "relaxed_in": "r²SCAN", "starting_structure": "a calculated one from the Materials Project"}, "ground_state": {"method": "r²SCAN", "program": "our DFT code", "energy_above_hull_meV_per_atom": 14, "magnetic_order_without_4f_moments": "none"}, "notes_on_the_results": {"notes": ["The interpolation failed our checks on a uniform k-mesh of 60 points, so these masses are from one of 160, with any finer points near the band edges."], "on_the_method": {"known_error": "We have no test on bands as narrow as its holes', whose masses depend strongly on the functional, and whose real carriers often hop as small polarons."}}, "run_times": {"this_property": ["Our DFT code, r²SCAN single point with band energies, 13 runs (60 atoms, 12 k-points): from 22 s (bands at 9 k-points) to 4.6 min (bands at 320 k-points) on 16 vCPUs (AMD EPYC), summing to 32 min.", "BoltzTraP2, band interpolation and Boltzmann transport (60 atoms, 21 bands, 310 irreducible k-points): 11 s on 4 vCPUs (Intel Xeon).", "BoltzTraP2, band interpolation and Boltzmann transport (60 atoms, 21 bands, 1,203 irreducible k-points): 39 s on 32 vCPUs (Intel Xeon).", "Together these used 8.9 vCPU-hours."]}}